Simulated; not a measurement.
{"formula": "Sc4AsSeS2", "space_group": "P2/m", "property": "optical response and colour of a metal", "method": {"name": "r²SCAN", "program": "dft", "known_error": "In our tests on 21 metals, its reflectance near 633 nm missed the measured one by 4 percentage points in the median, but by 19 to 28 in copper, TiN and AuAl₂, and in an earlier test by 38 in VN."}, "notes": ["The spectrum is that of independent particles, without local fields or spin–orbit coupling. The free electrons' damping isn't calculated, but taken as 0.1 eV. The transitions between bands are smeared by 0.1 eV, and their lifetimes, which would smooth peaks and dips, are left out.", "A reflectance is a flat surface's at normal incidence, and the colour is that of its mirror reflection in daylight. They and ε are means over polarisations. The film is free-standing and has that mean ε, and the sunlight is AM1.5G. The sphere is far smaller than the wavelength, and a value for a range is a mean over photon energy. The dip is the lowest clear local minimum from 390 to 750 nm, and its place is only rough.", "The lowest plasmon is taken as the first energy at which ε₁ rises through zero with an ε₂ under 2, or under 5 if that zero is sharp. The strongest peak of energy loss can lie far higher. Over 8 eV ε₁ often grazes zero, so the plasmon can be many eV wide, and another zero could have counted. Its energy hasn't been tested against measurement."], "values": {"unscreened_plasma_energy_of_free_electrons_eV": 4.18, "least_unscreened_plasma_energy_over_polarisations_eV": 3.78, "polarisation_of_plasmon_and_onset": "in the direction in which the crystal conducts best", "lowest_plasmon_eV": 18.72, "interband_onset_eV": null, "reflectance_percent": {"450 nm": 23, "550 nm": 20, "633 nm": 27, "650 nm": 30}, "permittivity_at_633_nm": {"ε1": -0.02, "ε2": 3.7}, "dip_in_reflectance": {"wavelength_nm": 550, "reflectance_percent": 20}, "interband_ε2": {"0.5 eV": 33, "0.75 eV": 28, "1 eV": 13, "1.25 eV": 6.9, "1.5 eV": 4.7, "2 eV": 3.6, "3 eV": 4.6, "5 eV": 7.2}, "plasmonic_quality_−ε1/ε2_at_633_nm": 0.0, "colour_CIELAB": {"L*": 54, "a*": 7, "b*": -2, "C*": 7}, "sunlight_absorbed_by_an_opaque_piece_percent": 49, "daylight_through_a_10_nm_film_percent": 66, "width_of_hyperbolic_range_eV": 0.0, "absorption_of_a_small_sphere_in_water_um2_per_um3": {"400 to 700 nm": 22, "700 to 1350 nm": 17}, "mean_interband_ε2_from_800_to_2500_nm": 17}, "structure": {"cell": {"a": 6.543, "b": 3.766, "c": 6.552, "beta": 109.37}, "sites": [["Sc", "2m", 0.2679, 0, 0.7662], ["Sc", "2n", 0.2591, 0.5, 0.2436], ["As", "1a", 0, 0, 0], ["Se", "1f", 0, 0.5, 0.5], ["S", "1e", 0.5, 0.5, 0], ["S", "1g", 0.5, 0, 0.5]], "relaxed_in": "r²SCAN", "starting_structure": "a calculated one from the Alexandria database"}, "ground_state": {"method": "r²SCAN", "program": "dft", "energy_above_hull_meV_per_atom": 22, "magnetic_order": "none"}, "notes_on_the_results": {"notes": ["The free electrons' plasma energy is 4.18 eV (4.5 along b, 4.3 at 33° from a and 3.8 at 53° from c). The plasmon is given for light polarised in the direction in which the crystal conducts best. That polarisation's ε₁ first rises through zero at 1.91 eV, but with an ε₂ of 3.1 that is too damped to count as a plasmon. With such a loss a zero counts only if its width is under a fifth of its energy, and this one's width is 0.59 eV. The lowest zero that is sharp, or has little loss, is the plasmon at 18.72 eV.", "Up to 8 eV, the mean ε₂ of the transitions between bands has a local peak of 8.1 at 5.3 eV. For light polarised in the direction in which the crystal conducts best, the ε₂ of the transitions between bands is already over 1 at 0.3 eV, the lowest energy that is looked at, so no onset is given. A clear window, in which it stays under 1 just above the plasmon, is looked for only where the plasmon lies under 5 eV.", "At 633 nm, by axis, ε is −0.42 + 4.0i nearly perpendicular to the bc plane, −0.09 + 3.9i at 8° from c and 0.47 + 3.3i along b. Depending on the polarisation, the reflectance runs from 22 to 30%, a contrast of 8 points.", "Between 0.5 and 5 eV, a small sphere of it in water absorbs with its most prominent peak at 1.71 eV, where its cross-section for each volume is 48 μm² per μm³ and ε is −2.8 + 2.8i for the polarisation that absorbs most. The sphere's plasmon needs ε₁ near −3.5 and a small ε₂.", "From 7.28 eV to 7.59 eV, ε₁ is negative for one polarisation and positive for another, and that is the widest of several such stretches. But to count as hyperbolic it has to be larger in size than ε₂ in both, and no such range is 0.05 eV wide. Within that stretch it comes nearest at 7.40 eV, where ε is −0.21 + 5.8i nearly perpendicular to the bc plane and 0.74 + 5.7i along b."]}, "run_times": {"this_property": ["r²SCAN single point with independent-particle optics (8 atoms, 384 k-points, 192-point k-mesh for the optics, 111 bands, k·p interpolation between the k-points): 84 s on 4 vCPUs (AMD EPYC)."]}}